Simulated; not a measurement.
{"formula": "PBr7", "space_group": "Pnma", "property": "electric field gradients and quadrupole couplings", "method": {"name": "r²SCAN+rVV10", "program": "dft", "known_error": "In our tests on 74 crystals, 83 quadrupole couplings of various elements lay typically 10% from the measured ones, and within 25% four times in five, though small ones can be far off."}, "notes": ["The gradients are for atoms at rest. Vzz is the tensor's principal value of largest size. A coupling is the size of eQVzz/h, for the isotope's tabulated quadrupole moment Q (Stone, IAEA, INDC(NDS)-0833, 2021). A site's number counts its element's sites in the structure's order.", "The remaining notes are on the crystal's structure and ground state.", "The gap of a halide in r²SCAN+rVV10 is typically 25 to 35% too narrow, by our tests."], "values": {"sites": {"P": {"Vzz_1e21_V_per_m2": 1.5, "asymmetry": 0.73}, "Br1": {"Vzz_1e21_V_per_m2": 74.6, "asymmetry": 0.03, "Vzz_axis": "towards a neighbouring P", "isotope": "79Br", "quadrupole_coupling_size_MHz": 557, "highest_NQR_line_MHz": 278}, "Br2": {"Vzz_1e21_V_per_m2": 21.5, "asymmetry": 0.6, "Vzz_axis": "towards a neighbouring Br", "isotope": "79Br", "quadrupole_coupling_size_MHz": 160, "highest_NQR_line_MHz": 84.7}, "Br3": {"Vzz_1e21_V_per_m2": 80.7, "asymmetry": 0.03, "Vzz_axis": "towards a neighbouring Br", "isotope": "79Br", "quadrupole_coupling_size_MHz": 602, "highest_NQR_line_MHz": 301}, "Br4": {"Vzz_1e21_V_per_m2": 107, "asymmetry": 0.04, "Vzz_axis": "towards a neighbouring Br", "isotope": "79Br", "quadrupole_coupling_size_MHz": 798, "highest_NQR_line_MHz": 399}, "Br5": {"Vzz_1e21_V_per_m2": 71.7, "asymmetry": 0.0, "Vzz_axis": "towards a neighbouring P", "isotope": "79Br", "quadrupole_coupling_size_MHz": 535, "highest_NQR_line_MHz": 268}, "Br6": {"Vzz_1e21_V_per_m2": 77.4, "asymmetry": 0.05, "Vzz_axis": "towards a neighbouring P", "isotope": "79Br", "quadrupole_coupling_size_MHz": 578, "highest_NQR_line_MHz": 289}}}, "structure": {"cell": {"a": 9.432, "b": 7.595, "c": 14.328}, "sites": [["P", "4c", 0.1124, 0.25, 0.153], ["Br", "4c", 0.0708, 0.25, 0.3017], ["Br", "4c", 0.065, 0.25, 0.5232], ["Br", "4c", 0.0848, 0.25, 0.7985], ["Br", "4c", 0.3121, 0.25, 0.8766], ["Br", "4c", 0.4137, 0.25, 0.4223], ["Br", "8d", 0.2369, 0.0226, 0.1133]], "relaxed_in": "r²SCAN+rVV10", "starting_structure": "a measured one from the Crystallography Open Database"}, "ground_state": {"method": "r²SCAN+rVV10", "program": "dft", "energy_above_hull_meV_per_atom": 0, "magnetic_order": "none"}, "notes_on_the_results": {"notes": ["By Löwdin's projections, Br3's p orbital along the axis of Vzz holds 1.25 electrons, and the two across it 1.98 each on average; Br4's p orbital along the axis of Vzz holds 1.07 electrons, and the two across it 1.98 each on average; Br6's p orbital along the axis of Vzz holds 1.22 electrons, and the two across it 1.90 each on average. These counts move charge from anions to cations, so they compare only between sites with like neighbours, and to about 0.03 electron. In our tests such counts followed large changes of a gradient, but not always those of about 10%.", "The remaining notes are on the crystal's structure and ground state.", "Its volume ends 6% smaller than in the measured structure from which it began. The calculation leaves out thermal and zero-point expansion."]}, "run_times": {"this_property": ["r²SCAN+rVV10 single point with electric field gradients (32 atoms, 36 k-points): 15 s on 16 vCPUs (AMD EPYC).", "r²SCAN+rVV10 single point (32 atoms, 36 k-points): 27 s on 16 vCPUs (AMD EPYC).", "Together these used 11 vCPU-minutes."]}}